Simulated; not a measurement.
{"formula": "Cu2F5", "space_group": "P-1", "property": "refractive index and optical absorption", "method": {"name": "r²SCAN by independent particles, moved to HSE06's gap, without excitons, local fields, phonons or spin–orbit coupling", "program": "dft", "known_error": "We have no test on magnets, and in our tests on 54 other crystals with direct gaps over 1.2 eV, it missed the refractive index measured below the gap by 3% on average."}, "notes": ["HSE06 can hold up moments and open a false gap in a compound of more than divalent copper that is really a metal.", "The onsets share the error of HSE06's gap. In our tests on 44 magnetic insulators of 3d metals, HSE06 missed the measured gap, mostly an edge of absorption, by 0.7 eV on average, and was usually too wide.", "The remaining notes are on the crystal's structure and ground state.", "r²SCAN can choose the wrong magnetic order, or give one to a crystal that really has none."], "caution": "Some of these results are doubtful; see the notes after them.", "structure": {"cell": {"a": 5.121, "b": 6.969, "c": 9.846, "alpha": 88.65, "beta": 89.16, "gamma": 69.22}, "sites": [["Cu", "1a", 0, 0, 0], ["Cu", "1b", 0, 0, 0.5], ["Cu", "1e", 0.5, 0.5, 0], ["Cu", "1h", 0.5, 0.5, 0.5], ["Cu", "2i", 0.1146, 0.3217, 0.2578], ["Cu", "2i", 0.3682, 0.1756, 0.7482], ["F", "2i", 0.0659, 0.1184, 0.6487], ["F", "2i", -0.0254, 0.1643, 0.1487], ["F", "2i", 0.0976, 0.743, 0.5927], ["F", "2i", 0.2041, 0.4521, 0.7965], ["F", "2i", 0.2669, 0.0904, 0.9149], ["F", "2i", 0.2505, 0.477, 0.3697], ["F", "2i", 0.2994, 0.7621, 0.0795], ["F", "2i", 0.3138, 0.3759, 0.1088], ["F", "2i", 0.4962, 0.2596, 0.5857], ["F", "2i", 0.4137, 0.0886, 0.3058]], "relaxed_in": "r²SCAN", "starting_structure": "a guess, made by putting other elements into another crystal's structure, and relaxing or resizing it with learned potentials"}, "values": {"refractive_index_at_long_wavelengths": 3.27, "electronic_permittivity": 10.7, "refractive_index_at_589_nm": 2.14, "refractive_index_at_589_nm_by_polarisation": {"at 42° from c": 1.9, "at 45° from a": 2.15, "at 33° from b": 2.38}, "birefringence_at_long_wavelengths": 1.741, "birefringence_at_589_nm": 0.485, "abbe_number": null, "onset_of_direct_absorption_at_1_per_μm_eV": 0.61, "onset_above_band_gap_eV": 0.0, "onset_of_direct_absorption_at_10_per_μm_eV": 0.63, "direct_absorption_at_589_nm_per_μm": 25, "efficiency_of_an_ideal_solar_cell_0.5_μm_thick_by_direct_absorption_percent": 19.3}, "ground_state": {"method": "r²SCAN", "program": "dft", "energy_above_hull_meV_per_atom": 17, "magnetic_order": "antiferromagnetic"}, "notes_on_the_results": {"notes": ["Every transition is moved up by 0.42 eV, which makes the least direct gap 0.61 eV, as in HSE06. That is also its band gap.", "The transition across r²SCAN's least direct gap is weak: its Kane energy 2|p|²/m is 0.08 eV, as a mean over polarisations. No transition at that point up to 3.0 eV higher has a mean Kane energy of 1 eV. But absorption is strong just above that gap, so the transition across the least direct gap doesn't describe the edge.", "Some polarisation reaches 1 per μm at 0.61 eV, and at 0.73 eV all of them do, a spread of 0.12 eV. The first polarisation lies at 40° from a and the last at 45° from b, 81° apart.", "Up to 8 eV, the mean ε₂, smoothed by 0.1 eV, has peaks of 18 at 0.7 eV and 4.9 at 2.1 eV.", "Light of 589 nm lies above the direct gap, so the index there is the real part of a complex one, which we haven't tested and which can change fast with the wavelength. The mean index doesn't rise from 656 nm to 486, where it is 2.32 and 1.67, so it has no Abbe number.", "Sunlight (AM1.5G) offers 61.9 mA/cm² above the band gap of 0.61 eV, of which a film 500 nm thick on a mirror, with no reflection at its front, absorbs 61.9. With only the radiative loss of a perfect absorber with that gap, a film's efficiency would be 19.3%. That is as uncertain as the absorption near the edge.", "The shift exceeds the gap that it corrects, so the strength of the absorption near the edge is uncertain. Where that absorption is strong, the index is uncertain too, even at long wavelengths. In a magnet one shift for all transitions is crude, and those within an ion's own shell, which colour many such crystals, are missing.", "The remaining notes are on the crystal's structure and ground state.", "The crystal's relaxation moved far from the starting structure.", "Started from a learned potential's guess instead, DFT relaxes the crystal into another form, with space group P-1 and 12.11 Å³ per atom, which is 14 meV per atom lower, and which the energy above the hull doesn't count.", "Without a U, the gap in r²SCAN of a compound with moments on an open d shell can be several times too narrow."]}, "run_times": {"this_property": ["HSE06 single point with band energies, 3 runs (56 atoms, 8 k-points, bands at 7 k-points, spin-polarised): 1.8 to 2.3 min each on 32 vCPUs (AMD EPYC), summing to 6.0 min.", "PBEsol+U single point, 6 runs (56 atoms, 4 k-points, spin-polarised): 19 to 26 s each on 4 vCPUs (AMD EPYC), summing to 2.4 min.", "PBEsol+U search for the lowest filling of the orbitals (56 atoms, 4 k-points, spin-polarised, light settings): 53 s on 4 vCPUs (AMD EPYC).", "r²SCAN single point with independent-particle optics (56 atoms, 60 k-points, 30-point k-mesh for the optics, 441 bands, k·p interpolation between the k-points, spin-polarised): 3.7 min on 16 vCPUs (AMD EPYC).", "r²SCAN single point with independent-particle optics (56 atoms, 60 k-points, 1 k-point for the optics, 63 empty bands, spin-polarised): 6.8 min on 16 vCPUs (AMD EPYC).", "Together these used 6.2 vCPU-hours."]}}